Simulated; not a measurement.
{"formula": "InAl7N8", "space_group": "Cm", "property": "a dopant's or impurity's charge states, levels and formation energy", "of": {"defect": "Au on In's site"}, "series": ["Guests on In's site in InAl7N8 (Cm)", "Au on In's site in different crystals"], "results": {"r²SCAN": {"method": {"name": "r²SCAN supercell at one k-point, searched from several starting structures in PBEsol, corrected for its size, and set against HSE06's band edges, with the energies of the states that are stable or nearly so from a larger supercell of 128 atoms", "program": "VASP 6.6.1 for the supercells and the alignment of the band edges, and our DFT code for the host's permittivities, gap in HSE06 and competing phases, with our own scripts for the search, the relaxations and the size correction", "known_error": "As it's run here, against 33 measured levels of 4d and 5d metals on a site (21 in Si or Ge), this method was 0.18 eV off on average, or 14% of the gap (35% at worst), and mostly too high, where guessing mid-gap is 26% off. Any that it didn't find in the gap (5) count as at its edge. That passed our mark. The tests of the method as it's run here weren't blind: the calculation, and our rules for which values count, were refined after results on those cases had been seen, though nothing was fitted to them. Formation energies were checked only for 8 interstitial 3d metals in Si, and were 0.43 eV (16%) from measured ones on average, and mostly too low.", "formation_energies": "They are VASP's, all raised by 0.05 eV, which is our DFT code's difference from it on single points at a charge of −1, each with its own elements. That is because VASP's PAW files here are lighter."}, "values": {"host_band_gap_in_HSE06_eV": 4.53, "stable_charges": [2, 1, 0, -1, -2], "transition_levels": [{"charges": "+2/+1", "above_valence_band_eV": 0.21, "below_conduction_band_eV": 4.32}, {"charges": "+1/0", "above_valence_band_eV": 1.44, "below_conduction_band_eV": 3.09}, {"charges": "0/-1", "above_valence_band_eV": 2.22, "below_conduction_band_eV": 2.31}, {"charges": "-1/-2", "above_valence_band_eV": 2.85, "below_conduction_band_eV": 1.68}], "formation_energy_with_fermi_level_at_valence_band_top_eV": {"+2": 4.22, "+1": 4.43, "0": 5.88, "-1": 8.09, "-2": 10.95}, "formation_energy_with_fermi_level_in_mid_gap_eV": 5.83, "growth_for_these_energies": {"chemical_potentials_from_elements_at_0_K_eV": {"Au": -0.94, "In": 0.0}, "in_equilibrium_with": ["the phases into which the crystal would decompose, in its place", "elemental In", "solid InN from the Materials Project", "solid AuIn₂ from the Materials Project"]}, "unpaired_electrons": {"+2": 2, "+1": 3, "0": 2, "-1": 1, "-2": 0}, "capture_of_a_carrier": {"charge_before": 0, "captures": "electron", "zero_phonon_line_eV": 2.31, "relaxation_energy_eV": 0.51, "mean_phonon_energy_meV": 68, "huang_rhys_factor": null, "classical_barrier_to_nonradiative_capture_eV": 1.57, "emission_peak_if_radiative_eV": 1.8, "emission_width_at_300_K_eV": 0.47}}, "bader_charges": {"method": "Bader's partition of r²SCAN's density in our DFT code, on VASP's structures and spins, in units of e. They are usually much smaller than formal charges.", "by_the_cell's_charge": {"+2": {"guest": 0.76, "atom_that_it_replaces": 1.54, "nearest_neighbours": [{"element": "N", "count": 4, "mean_charge": -1.8, "in_the_perfect_crystal": -2.27}]}, "+1": {"guest": 0.63, "atom_that_it_replaces": 1.54, "nearest_neighbours": [{"element": "N", "count": 4, "mean_charge": -1.91, "in_the_perfect_crystal": -2.27}]}, "0": {"guest": 0.47, "atom_that_it_replaces": 1.54, "nearest_neighbours": [{"element": "N", "count": 4, "mean_charge": -2.03, "in_the_perfect_crystal": -2.27}]}, "−1": {"guest": 0.25, "atom_that_it_replaces": 1.54, "nearest_neighbours": [{"element": "N", "count": 4, "mean_charge": -2.15, "in_the_perfect_crystal": -2.27}]}, "−2": {"guest": -0.03, "atom_that_it_replaces": 1.54, "nearest_neighbours": [{"element": "N", "count": 4, "mean_charge": -2.26, "in_the_perfect_crystal": -2.27}]}}}, "second_code": {"method": "Our DFT code repeated the stable states in r²SCAN as single points on VASP's structures and spins, with its own PAW files and its own energies of the elements. It then searched each for a lower electronic state, with the spin free and the atoms held. The structures, the band edges, any change in a larger supercell and any hydrogen-like estimate are taken from the first calculation, so those aren't checked.", "levels_above_valence_band": {"(+2/+1)": {"VASP_eV": 0.21, "dft_eV": 0.23, "difference_as_percent_of_the_gap": 0.4}, "(+1/0)": {"VASP_eV": 1.44, "dft_eV": 1.45, "difference_as_percent_of_the_gap": 0.2}, "(0/−1)": {"VASP_eV": 2.22, "dft_eV": 2.22, "difference_as_percent_of_the_gap": 0.1}, "(−1/−2)": {"VASP_eV": 2.85, "dft_eV": 2.85, "difference_as_percent_of_the_gap": 0.0}}, "formation_energy_from_the_elements_in_mid_gap": {"VASP_eV": 4.84, "dft_eV": 4.89, "difference_as_percent": 1.1}, "search_by_charge": {"+2": "It found no state more than 0.05 eV lower.", "+1": "It found no state more than 0.05 eV lower.", "0": "It found no state more than 0.05 eV lower.", "−1": "It found no state more than 0.05 eV lower.", "−2": "It found no state more than 0.05 eV lower."}}, "g0w0": {"method": "Our DFT code ran G₀W₀ from r²SCAN, without spin–orbit coupling, on the host's own cell, with a k-mesh of 3×3×3, and on the defect's closed shells, with the supercell's 64 sites and one k-point. A closed shell's quasiparticle gives the level with the atoms held, and our own code corrects that for the cell's size, taking its charge as a point. VASP's energy of the relaxation that follows is added where an electron leaves, and subtracted where one arrives. A level that takes several electrons at once is the mean of its steps. These levels weren't converged in the cell's size or checked against measurements, and a d or f level can depend strongly on the functional from which G₀W₀ starts.", "host's_gap_eV": 5.17, "levels": {"(−1/−2)": {"r²SCAN's_level_as_percent_of_HSE06's_gap": 63, "G₀W₀'s_level_above_its_valence_band_eV": 2.95, "as_percent_of_its_gap": 57, "steps": [{"from_charge": -2, "to_charge": -1, "G₀W₀'s_level_with_the_atoms_held_eV": 2.42, "r²SCAN's_relaxation_energy_eV": 0.57, "change_in_a_larger_supercell_eV": -0.04}]}}}}, "HSE06": {"method": {"name": "HSE06 supercell at one k-point, with the atoms relaxed from where r²SCAN left them after a search in PBEsol, and corrected for its size, with r²SCAN's changes of energy in a larger supercell of 128 atoms", "program": "Our DFT code, after the semilocal runs in VASP 6.6.1, with our own scripts for the search, the relaxations and the size correction", "known_error": "As it's run here, against 33 measured levels of 4d and 5d metals on a site (21 in Si or Ge), this method was 0.12 eV off on average, or 10% of the gap (32% at worst), and mostly too high, where guessing mid-gap is 26% off. Any that it didn't find in the gap (6) count as at its edge. That passed our mark. The tests of the method as it's run here weren't blind: the calculation, and our rules for which values count, were refined after results on those cases had been seen, though nothing was fitted to them."}, "values": {"host_band_gap_eV": 4.54, "stable_charges": [1, 0, -1, -2], "transition_levels": [{"charges": "+1/0", "above_valence_band_eV": 1.23, "below_conduction_band_eV": 3.31}, {"charges": "0/-1", "above_valence_band_eV": 2.01, "below_conduction_band_eV": 2.53}, {"charges": "-1/-2", "above_valence_band_eV": 2.68, "below_conduction_band_eV": 1.86}]}}, "DD-RSH-CAM": {"method": {"name": "DD-RSH-CAM supercell at one k-point, with the atoms relaxed from where r²SCAN left them after a search in PBEsol, and corrected for its size, with r²SCAN's changes of energy in a larger supercell of 128 atoms", "program": "Our DFT code, after the semilocal runs in VASP 6.6.1, with our own scripts for the search, the relaxations and the size correction", "known_error": "As it's run here, against 31 measured levels of 4d and 5d metals on a site (21 in Si or Ge), this method was 0.17 eV off on average, or 13% of the gap (32% at worst), and mostly too high, where guessing mid-gap is 25% off. Any that it didn't find in the gap (6) count as at its edge. That passed our mark. It gave no value for 2 more. The tests of the method as it's run here weren't blind: the calculation, and our rules for which values count, were refined after results on those cases had been seen, though nothing was fitted to them."}, "values": {"host_band_gap_eV": 5.22, "stable_charges": [2, 1, 0, -1, -2], "transition_levels": [{"charges": "+2/+1", "above_valence_band_eV": 0.2, "below_conduction_band_eV": 5.02}, {"charges": "+1/0", "above_valence_band_eV": 1.77, "below_conduction_band_eV": 3.44}, {"charges": "0/-1", "above_valence_band_eV": 2.53, "below_conduction_band_eV": 2.69}, {"charges": "-1/-2", "above_valence_band_eV": 3.17, "below_conduction_band_eV": 2.05}], "capture_of_a_carrier": {"charge_before": 0, "captures": "electron", "zero_phonon_line_eV": 2.69, "relaxation_energy_eV": 0.57, "mean_phonon_energy_meV": 74, "huang_rhys_factor": null, "classical_barrier_to_nonradiative_capture_eV": 1.98, "emission_peak_if_radiative_eV": 2.12, "emission_width_at_300_K_eV": 0.51}}}}, "formation_energy_from_the_elements_in_mid_gap": {"about": "The guest comes from its element at 0 K, and any atom that it replaces returns to its own, so no compound limits their chemical potentials. The Fermi level is in the middle of HSE06's gap, and each method has its own lowest charge there. The elements have r²SCAN's structures and magnetic orders in each method, but for weak moments and moves worth under 0.05 eV, and any change that r²SCAN found in a larger supercell is added in each. Unless it's noted otherwise, the r²SCAN and rev-vdW-DF2 values are VASP's, shifted by our DFT code's difference from it on single points in r²SCAN. The HSE06 value comes from the same code and supercells as its levels, with no dispersion forces. The rev-vdW-DF2 value comes from single points in VASP on r²SCAN's structures and spins, at each charge within 0.5 eV of the lowest in r²SCAN. HSE06's and rev-vdW-DF2's formation energies haven't been checked against measurements.", "r²SCAN": {"program": "VASP, shifted towards our DFT code", "charge": -1, "energy_eV": 4.89}, "HSE06": {"program": "our DFT code", "charge": -1, "energy_eV": 4.8, "by_charge_with_fermi_level_at_valence_band_top_eV": {"+1": 3.83, "0": 5.07, "−1": 7.07, "−2": 9.75}}, "rev-vdW-DF2": {"program": "VASP, shifted towards our DFT code", "charge": -1, "energy_eV": 4.38}, "agreement": {"on_the_sign": "they agree", "spread_eV": 0.51, "spread_as_percent_of_the_mean_size": 11}}, "explaining_quantities": {"about": "These are for the first supercell, and the charges that came out stable, except those whose energy is only an estimate. Each functional relaxes from the last one's structure, and stops once it's predicted to gain under 8 meV more (16 in r²SCAN, after its first step), so distances may be a few hundredths of an Å off its own minimum, or still the last one's. One k-point can split bonds that should be equal, by as much as 6% for a soft centre in a narrow gap, and so a splitting of that size doesn't show a real distortion. A guest's move off its site may be false too. Orbitals are Kohn–Sham ones at the supercell's one k-point, which misses the band edges, and count from that functional's own valence-band top with no correction for the cell's charge, so they aren't transition levels. The nearest atoms needn't all be bonded.", "host_band_edges_on_r²SCAN's_structure_with_the_mean_potentials_aligned": {"r²SCAN": {"valence_band_top_eV": 0.0, "conduction_band_bottom_eV": 3.81}, "HSE06": {"valence_band_top_eV": -0.63, "conduction_band_bottom_eV": 3.9}}, "host_static_permittivity_in_r²SCAN_principal_values": [8.3, 8.3, 9.5], "r²SCAN": {"moments_and_shares": "within VASP's atomic spheres", "nearest_atoms_of_the_replaced_atom_Å": {"N": [2.08, 2.08, 2.09, 2.11]}, "by_charge": {"+2": {"nearest_atoms_Å": {"N": [2.05, 2.08, 2.09, 2.13]}, "guest_off_its_site_Å": 0.04, "largest_move_of_a_host_atom_Å": 0.07, "the_cell's_moment_μB": 2, "moment_on_the_guest_μB": 0.46, "highest_filled_orbital": {"eV": -0.05, "percent_on_the_guest": 24}, "lowest_empty_orbital": {"eV": 0.2, "percent_on_the_guest": 32}}, "+1": {"nearest_atoms_Å": {"N": [2.11, 2.12, 2.12, 2.13]}, "guest_off_its_site_Å": 0.02, "largest_move_of_a_host_atom_Å": 0.04, "the_cell's_moment_μB": 3, "moment_on_the_guest_μB": 0.73, "highest_filled_orbital": {"eV": 0.1, "percent_on_the_guest": 30}, "lowest_empty_orbital": {"eV": 1.02, "percent_on_the_guest": 39}}, "0": {"nearest_atoms_Å": {"N": [2.09, 2.17, 2.17, 2.18]}, "guest_off_its_site_Å": 0.16, "largest_move_of_a_host_atom_Å": 0.16, "the_cell's_moment_μB": 2, "moment_on_the_guest_μB": 0.53, "highest_filled_orbital": {"eV": 0.86, "percent_on_the_guest": 41}, "lowest_empty_orbital": {"eV": 1.49, "percent_on_the_guest": 42}}, "-1": {"nearest_atoms_Å": {"N": [2.17, 2.19, 2.19, 2.23]}, "guest_off_its_site_Å": 0.17, "largest_move_of_a_host_atom_Å": 0.23, "the_cell's_moment_μB": 1, "moment_on_the_guest_μB": 0.29, "highest_filled_orbital": {"eV": 1.31, "percent_on_the_guest": 44}, "lowest_empty_orbital": {"eV": 1.65, "percent_on_the_guest": 44}}, "-2": {"nearest_atoms_Å": {"N": [2.15, 2.16, 2.34, 2.34]}, "guest_off_its_site_Å": 0.34, "largest_move_of_a_host_atom_Å": 0.25, "the_cell's_moment_μB": 0, "highest_filled_orbital": {"eV": 1.52, "percent_on_the_guest": 45}, "lowest_empty_orbital": {"eV": 4.88, "percent_on_the_guest": 4}}}}, "HSE06": {"moments_and_shares": "Hirshfeld's and Voronoi's, in our DFT code", "nearest_atoms_of_the_replaced_atom_Å": {"N": [2.08, 2.08, 2.08, 2.11]}, "by_charge": {"+1": {"nearest_atoms_Å": {"N": [2.09, 2.1, 2.1, 2.11]}, "guest_off_its_site_Å": 0.02, "largest_move_of_a_host_atom_Å": 0.04, "the_cell's_moment_μB": 3, "moment_on_the_guest_μB": 0.85, "highest_filled_orbital": {"eV": 0.09, "percent_on_the_guest": 20}, "lowest_empty_orbital": {"eV": 1.91, "percent_on_the_guest": 28}}, "0": {"nearest_atoms_Å": {"N": [2.09, 2.15, 2.15, 2.16]}, "guest_off_its_site_Å": 0.14, "largest_move_of_a_host_atom_Å": 0.15, "the_cell's_moment_μB": 2, "moment_on_the_guest_μB": 0.63, "highest_filled_orbital": {"eV": 0.93, "percent_on_the_guest": 28}, "lowest_empty_orbital": {"eV": 2.36, "percent_on_the_guest": 30}}, "-1": {"nearest_atoms_Å": {"N": [2.16, 2.16, 2.17, 2.22]}, "guest_off_its_site_Å": 0.15, "largest_move_of_a_host_atom_Å": 0.22, "the_cell's_moment_μB": 1, "moment_on_the_guest_μB": 0.36, "highest_filled_orbital": {"eV": 1.38, "percent_on_the_guest": 30}, "lowest_empty_orbital": {"eV": 2.59, "percent_on_the_guest": 35}}, "-2": {"nearest_atoms_Å": {"N": [2.14, 2.16, 2.32, 2.32]}, "guest_off_its_site_Å": 0.32, "largest_move_of_a_host_atom_Å": 0.25, "the_cell's_moment_μB": 0, "highest_filled_orbital": {"eV": 1.65, "percent_on_the_guest": 32}, "lowest_empty_orbital": {"eV": 5.67, "percent_on_the_guest": 2}}}}, "DD-RSH-CAM": {"moments_and_shares": "Hirshfeld's and Voronoi's, in our DFT code", "nearest_atoms_of_the_replaced_atom_Å": {"N": [2.08, 2.08, 2.08, 2.11]}, "by_charge": {"+2": {"nearest_atoms_Å": {"N": [2.02, 2.05, 2.11, 2.14]}, "guest_off_its_site_Å": 0.05, "largest_move_of_a_host_atom_Å": 0.13, "the_cell's_moment_μB": 2, "moment_on_the_guest_μB": 0.41, "highest_filled_orbital": {"eV": -0.22, "percent_on_the_guest": 8}, "lowest_empty_orbital": {"eV": 1.85, "percent_on_the_guest": 29}}, "+1": {"nearest_atoms_Å": {"N": [2.12, 2.12, 2.12, 2.13]}, "guest_off_its_site_Å": 0.02, "largest_move_of_a_host_atom_Å": 0.05, "the_cell's_moment_μB": 3, "moment_on_the_guest_μB": 0.75, "highest_filled_orbital": {"eV": -0.05, "percent_on_the_guest": 15}, "lowest_empty_orbital": {"eV": 2.88, "percent_on_the_guest": 26}}, "0": {"nearest_atoms_Å": {"N": [2.11, 2.16, 2.16, 2.17]}, "guest_off_its_site_Å": 0.12, "largest_move_of_a_host_atom_Å": 0.15, "the_cell's_moment_μB": 2, "moment_on_the_guest_μB": 0.57, "highest_filled_orbital": {"eV": 0.97, "percent_on_the_guest": 25}, "lowest_empty_orbital": {"eV": 3.31, "percent_on_the_guest": 28}}, "-1": {"nearest_atoms_Å": {"N": [2.15, 2.15, 2.2, 2.24]}, "guest_off_its_site_Å": 0.12, "largest_move_of_a_host_atom_Å": 0.21, "the_cell's_moment_μB": 1, "moment_on_the_guest_μB": 0.35, "highest_filled_orbital": {"eV": 1.39, "percent_on_the_guest": 27}, "lowest_empty_orbital": {"eV": 3.5, "percent_on_the_guest": 34}}, "-2": {"nearest_atoms_Å": {"N": [2.15, 2.17, 2.33, 2.33]}, "guest_off_its_site_Å": 0.3, "largest_move_of_a_host_atom_Å": 0.25, "the_cell's_moment_μB": 0, "highest_filled_orbital": {"eV": 1.63, "percent_on_the_guest": 30}, "lowest_empty_orbital": {"eV": 6.43, "percent_on_the_guest": 2}}}}}, "structure": {"host": {"relaxed_in": "r²SCAN", "relaxed_by": "our DFT code", "cell": {"a": 10.17, "b": 6.315, "c": 7.464, "beta": 132.77}, "sites": [["In", "2a", 0, 0, 0], ["Al", "2a", 0.0872, 0, 0.6678], ["Al", "2a", 0.5008, 0, 0.0076], ["Al", "2a", 0.5767, 0, 0.6676], ["Al", "4b", 0.2497, 0.2528, 0.5039], ["Al", "4b", 0.3373, 0.2498, 0.1753], ["N", "2a", 0.2086, 0, 0.0022], ["N", "2a", 0.277, 0, 0.6695], ["N", "2a", 0.6919, 0, 0.0059], ["N", "2a", 0.7506, 0, 0.6437], ["N", "4b", 0.0273, 0.2674, 0.1858], ["N", "4b", 0.439, 0.2528, 0.5054]], "starting_structure": "an ordered model of a disordered alloy, made by putting other elements into a structure from the Materials Project or the Crystallography Open Database and relaxing it with the learned potential PET-OMat"}, "defect_in_r²SCAN": {"supercell_vectors_Å": [[-5.07, 6.315, 5.478], [5.07, 6.315, -5.478], [-5.1, 6.315, -5.481]], "the_16_nearest_atoms_from_the_guest_by_charge_Å": {"+2": [["N", -0.61, 1.66, 1.04], ["N", 2.08, 0.0, 0.04], ["N", -0.7, -0.05, -1.96], ["N", -0.66, -1.74, 1.03], ["Al", 0.02, 1.56, -2.71], ["Al", -2.57, 1.53, 0.98], ["Al", 0.03, 3.15, 0.01], ["N", -3.16, -0.04, 0.04], ["Al", 2.54, 1.6, 1.0], ["Al", 2.57, -0.03, -1.86], ["Al", 0.02, -1.65, -2.71], ["Al", 2.52, -1.65, 1.0], ["Al", -2.57, -1.61, 0.97], ["Al", -2.65, -0.04, -1.81], ["Al", 0.01, -3.21, 0.01], ["Al", 0.04, 1.53, 2.83]], "+1": [["N", -0.77, 0.0, -1.96], ["N", -0.7, 1.71, 1.05], ["N", -0.7, -1.71, 1.05], ["N", 2.13, 0.0, 0.04], ["Al", -0.03, -1.59, -2.69], ["Al", -0.03, 1.59, -2.69], ["Al", 2.54, 0.0, -1.83], ["Al", 2.51, 1.61, 0.99], ["Al", 2.51, -1.61, 0.99], ["Al", -0.03, -3.16, 0.03], ["Al", -0.03, 3.16, 0.03], ["Al", -2.6, -1.56, 0.97], ["Al", -2.6, 1.56, 0.97], ["Al", -0.02, 1.57, 2.8], ["Al", -0.02, -1.57, 2.8], ["N", -3.21, 0.0, 0.05]], "0": [["N", -0.76, 0.0, -1.95], ["N", -0.62, -1.68, 1.22], ["N", -0.62, 1.69, 1.22], ["N", 2.17, 0.0, 0.2], ["Al", 0.01, -1.57, -2.57], ["Al", 0.01, 1.57, -2.57], ["Al", 2.57, 0.0, -1.66], ["Al", -2.61, 0.0, -1.68], ["Al", 0.02, -3.13, 0.18], ["Al", 0.02, 3.13, 0.18], ["Al", -2.51, -1.55, 1.12], ["Al", -2.51, 1.55, 1.12], ["N", -3.16, 0.0, 0.18], ["Al", 2.55, -1.59, 1.14], ["Al", 2.55, 1.59, 1.14], ["Al", 0.04, -1.57, 2.94]], "-1": [["N", 2.17, 0.0, 0.03], ["N", -0.89, 1.69, 1.08], ["N", -0.89, -1.69, 1.08], ["N", -0.98, 0.0, -2.01], ["Al", 2.39, 0.0, -1.8], ["Al", 2.37, -1.57, 0.99], ["Al", 2.37, 1.57, 0.99], ["Al", -0.21, -1.53, -2.66], ["Al", -0.21, 1.53, -2.66], ["Al", -0.2, -3.1, 0.06], ["Al", -0.2, 3.1, 0.06], ["Al", -0.19, 1.57, 2.78], ["Al", -0.19, -1.57, 2.78], ["Al", -2.74, -1.54, 0.98], ["Al", -2.74, 1.54, 0.98], ["Al", -2.81, 0.0, -1.78]], "-2": [["N", -1.1, 0.0, -1.84], ["N", 2.14, 0.0, 0.3], ["N", -0.93, 1.71, 1.31], ["N", -0.93, -1.71, 1.31], ["Al", 2.3, 0.0, -1.55], ["Al", -0.26, -1.53, -2.41], ["Al", -0.26, 1.53, -2.41], ["Al", 2.31, 1.58, 1.22], ["Al", 2.31, -1.58, 1.22], ["Al", -0.26, 3.08, 0.3], ["Al", -0.26, -3.08, 0.3], ["Al", -2.9, 0.0, -1.55], ["Al", -2.75, -1.54, 1.2], ["Al", -2.75, 1.54, 1.2], ["N", 1.67, 1.58, -2.48], ["N", 1.67, -1.58, -2.48]]}}}, "notes": {"on all the methods": ["Charges from +4 to −2 were calculated, in a supercell of 64 atoms whose images lie 9.8 Å apart. There, at one mean-value k-point, away from Γ, VASP relaxed 77 defect structures with PBEsol, and then, with r²SCAN, the best at each charge that the defect held. A relaxation stops, often at its first step in the second functional, once it is predicted to gain under 4 meV more in the first or 8 meV in the second (16 after its first step), and that gain is counted. One that runs out of steps may have up to 50 meV left. The size correction (after Kumagai and Oba) uses a static permittivity of 8.3 to 9.5 by axis. Of the structures in PBEsol, 32 began from random distortions, at charges of +3, +2, +1, 0, −1 and −2. Where PBEsol left other forms near the best there, the lowest few were relaxed in r²SCAN too. Last, two in PBEsol began from the best structure of a nearby charge. That stage found no clearly lower state that is counted. Since the first supercell's size can decide between close structures, one more of them, at a charge of 0, was relaxed in r²SCAN in a larger one too. No clearly lower state came of that.", "An electron that might trap itself beside it wasn't sought.", "Only the nearest neighbours are listed, so longer bonds may be left out.", "Every value leaves out spin–orbit coupling, which in r²SCAN hardly changes the host's gap. It is strong in the 5d shell of Au, so any level or spin that involves that shell is less sure.", "The host was relaxed with its symmetry kept. On a coarser k-mesh that both codes took, VASP's gap with the supercell's PAW files differs from our DFT code's in HSE06 by −0.011 eV (−0.2%), and in DD-RSH-CAM by −0.041 eV (−0.8%). The conduction-band bottom is set by our DFT code's gap, so depths below it from VASP's cells would change by as much against VASP's own.", "DD-RSH-CAM's share of exact exchange comes from the electronic permittivity in r²SCAN, and wasn't made self-consistent. Fitted to the screening in the random-phase approximation on r²SCAN's bands, its inverse range is 1.43 Å⁻¹.", "The search can still miss a lower structure. In 91 settled defects of a random sample, twelve further random starting structures at each charge that they held lowered the least energy at some Fermi level by over 0.1 eV in 11, in r²SCAN's first supercell. The median of those falls was 0.4 eV (17% of the gap), and the largest 1.9 eV. Counting unstable charges too, 27 of 424 states fell by over 0.1 eV. This record's values include no such further random structures.", "To scale any error here, 0.1 eV is 2.2% of this crystal's gap in HSE06. The tests and other runs of ours that the methods' notes cite mostly used earlier builds of the programs."], "on r²SCAN": ["Aligned by the mean electrostatic potential, HSE06's valence-band top lies 0.63 eV below r²SCAN's, and its conduction-band bottom 0.09 eV above r²SCAN's, whose gap is 3.81 eV with the supercell's settings. Unless it is said below, a deep level stays put while those edges move, so its depth changes by that edge's shift.", "With r²SCAN, VASP also relaxed the states that are stable or nearly so in a larger supercell, of 128 atoms whose images lie 12.0 Å apart, and corrected them likewise. That changed their energies by +0.01 eV at +2, +0.04 eV at +1, +0.11 eV at 0, +0.09 eV at −1 and +0.05 eV at −2. The results include those changes, while the structures and the relaxation that follows a capture are the first cell's. Any other charge takes the change of the nearest one that was repeated. Counting from the valence-band top, the first cell alone gave (+2/+1) at 0.18 eV; (+1/0) at 1.38 eV; (0/−1) at 2.24 eV; (−1/−2) at 2.89 eV.", "At a charge of 0, with two unpaired electrons and 81% of the atoms' spin on one Au and three N, it has 4 N at 2.09 to 2.18 Å, where In had 4 N at 2.08 to 2.11 Å. At a charge of −1, with one unpaired electron and 82% of the atoms' spin on one Au and two N, it has 4 N at 2.17 to 2.23 Å, where In had 4 N at 2.08 to 2.11 Å. At a charge of +1, with three unpaired electrons and 85% of the atoms' spin on one Au and four N, it has 4 N at 2.12 Å, where In had 4 N at 2.08 to 2.11 Å. At a charge of +2, with two unpaired electrons and 67% of the atoms' spin on one Au and two N, it has 4 N at 2.05 to 2.13 Å, where In had 4 N at 2.08 to 2.11 Å. At a charge of −2, it has 4 N at 2.15 to 2.34 Å, where In had 4 N at 2.08 to 2.11 Å, and lies 0.3 Å off the site.", "By these energies the crystal can't form from N₂ at 1000 K and 1 bar (−1.03 eV for N), so, of the growths that its competing phases allow, the one that needs the least of that gas is taken, whether or not it is the best. These energies put the crystal 45 meV per atom above its competing phases of other formulas, so it is taken as level with them, which narrows the chemical potentials' range or fixes them.", "At a charge of 0 the defect can capture an electron from the conduction-band bottom, which frees 2.31 eV. The atoms then move, by 3.5 amu^½ Å in mass-weighted distance, and give 0.51 eV to phonons, so the emission peaks at 1.80 eV. Of that relaxation, 0.22 eV is the correction for the cell's size, mostly for the ions' polarisation beyond it. The motion and its forces are only those within the cell. By the forces that set off that motion, the phonons' mean energy is 68 meV. That makes the band 0.44 eV wide at half its height in the cold, and 0.47 eV at 300 K. The two states' parabolas cross 1.6 eV up, which is the classical barrier to capture without light. Any error in HSE06's gap passes into these energies. Stiff modes rule the phonons' mean energy, and far softer ones the atoms' motion, so that Huang–Rhys factor can't be trusted. This isn't the light of a transition within Au's own d or f shells, which wasn't calculated. In our tests of an earlier version of this method in GaN, emission peaks were 0.15 to 0.9 eV too low, or 4 to 26% of its gap.", "Where Au has a partly filled d or f shell, its levels are less sure, since r²SCAN misplaces such a shell. That near the valence-band top, and at so high a charge, (+2/+1) may not lie in the gap at all, given the error of the correction for the cell's size.", "These numbers aren't settled, and are only for information. With the Fermi level at the valence-band top, the formation energy came out at 4.55 eV at a charge of +3.", "With the Fermi level at the valence-band top, the formation energy is 6.08 eV at a charge of +4. By these runs that charge is never stable, and in a larger cell the defect may not keep it.", "The level (+2/+1) lies inside r²SCAN's own valence band, and would leave the gap if it moved with that edge to HSE06's. HSE06 often makes so wide a gap too narrow, by a few tenths of an eV or, in the widest, by over 2 eV, so levels may lie further from one edge or both than is given, and one just inside the true gap may be missed. The edges' error also passes into the formation energies of charged states, and of those with a shallow or localised carrier.", "The chemical potentials rest on energies at 0 K in r²SCAN, by our DFT code, of the elements, the host and any competing phases, each relaxed within its symmetry and searched for lower magnetic states in small cells. Those phases were picked from lists of known and predicted crystals by earlier calculations and learned potentials' estimates, so one may have been missed. Unmeasured cells that seem to be only the host with a little of the guest weren't counted."], "on HSE06": ["Our DFT code then relaxed the perfect cell and seven of the defect's structures in HSE06, on the same lattice. The perfect cell's atoms moved by up to 0.01 Å, which gained 0.01 eV, and the defect's structures were given the same moves beforehand. The valence-band top and the gap of 4.54 eV are HSE06's by our DFT code for the crystal's own cell, whose atoms were relaxed likewise, but on a k-mesh and with its symmetry kept. That widened the gap by 0.01 eV.", "At each structure's end our DFT code searched for a lower electronic state, with the net spin free. The atoms were held in that search, so it can miss a state that is lower only once they have moved. For the states that count it found none more than 0.03 eV lower.", "With r²SCAN, VASP also relaxed the states that are stable or nearly so in a larger supercell, of 128 atoms whose images lie 12.0 Å apart, and corrected them likewise. That changed their energies by +0.01 eV at +2, +0.04 eV at +1, +0.11 eV at 0, +0.09 eV at −1 and +0.05 eV at −2. HSE06 wasn't run in that cell, and its energies at those charges are given the same changes. Any other charge takes the change of the nearest one that was repeated.", "Counting from the valence-band top, the study from r²SCAN's energies, in HSE06's gap of 4.53 eV on r²SCAN's structure, has (+2/+1) at 0.21 eV; (+1/0) at 1.44 eV; (0/−1) at 2.22 eV; (−1/−2) at 2.85 eV.", "At a charge of 0, with two unpaired electrons and 77% of the atoms' spin on one Au and three N, it has 4 N at 2.09 to 2.16 Å, where In had 4 N at 2.07 to 2.10 Å. At a charge of +1, with three unpaired electrons and 80% of the atoms' spin on one Au and four N, it has 4 N at 2.10 Å, where In had 4 N at 2.07 to 2.10 Å. At a charge of −1, with one unpaired electron and 77% of the atoms' spin on one Au and two N, it has 4 N at 2.16 to 2.22 Å, where In had 4 N at 2.07 to 2.10 Å. At a charge of −2, it has 4 N at 2.14 to 2.32 Å, where In had 4 N at 2.07 to 2.10 Å, and lies 0.3 Å off the site.", "The defect's own relaxation in HSE06 gained 0.06 eV at +4, 0.05 eV at +3, 0.04 eV at +2, 0.01 eV at +1, 0.01 eV at 0, 0.01 eV at −1 and 0.01 eV at −2.", "Of that relaxation, 0.22 eV is the correction for the cell's size, mostly for the ions' polarisation beyond it. The motion and its forces are only those within the cell. By the forces that set off that motion, the phonons' mean energy is 75 meV. That makes the band 0.50 eV wide at half its height in the cold, and 0.53 eV at 300 K. The two states' parabolas cross 1.6 eV up, which is the classical barrier to capture without light. Any error in HSE06's gap passes into these energies. Stiff modes rule the phonons' mean energy, and far softer ones the atoms' motion, so that Huang–Rhys factor can't be trusted. This isn't the light of a transition within Au's own d or f shells, which wasn't calculated. This hybrid's light, as it's calculated here, wasn't checked against measurement.", "Where Au has a partly filled d or f shell, its levels are less sure, since its starting structures and spins come from semilocal functionals, and a hybrid too can misplace such a shell.", "HSE06 often makes so wide a gap too narrow, by a few tenths of an eV or, in the widest, by over 2 eV, so levels may lie further from one edge or both than is given, and one just inside the true gap may be missed.", "The search can miss holes that are trapped on separate anions, and the hybrid was given a further start for them only where its notes say so, on one choice of atoms. So a state with several holes may lie lower than any here, by some tenths of an eV or more, which would move or add levels on the valence band's side."], "on DD-RSH-CAM": ["Our DFT code then relaxed the perfect cell and seven of the defect's structures in DD-RSH-CAM, on the same lattice. The perfect cell's atoms moved by up to 0.01 Å, which gained 0.01 eV, and the defect's structures were given the same moves beforehand. The valence-band top and the gap of 5.22 eV are DD-RSH-CAM's by our DFT code for the crystal's own cell, whose atoms were relaxed likewise, but on a k-mesh and with its symmetry kept. That widened the gap by 0.01 eV. DD-RSH-CAM's share of exact exchange falls from 100% at short range to 22% at long range, which is the inverse of the crystal's electronic permittivity, and is half way between at 0.3 Å.", "At each structure's end our DFT code searched for a lower electronic state, with the net spin free. The atoms were held in that search, so it can miss a state that is lower only once they have moved. For the states that count it found none more than 0.03 eV lower.", "With r²SCAN, VASP also relaxed the states that are stable or nearly so in a larger supercell, of 128 atoms whose images lie 12.0 Å apart, and corrected them likewise. That changed their energies by +0.01 eV at +2, +0.04 eV at +1, +0.11 eV at 0, +0.09 eV at −1 and +0.05 eV at −2. DD-RSH-CAM wasn't run in that cell, and its energies at those charges are given the same changes. Any other charge takes the change of the nearest one that was repeated.", "Counting from the valence-band top, the study from r²SCAN's energies, in HSE06's gap of 4.5 eV, has (+2/+1) at 0.21 eV; (+1/0) at 1.44 eV; (0/−1) at 2.22 eV; (−1/−2) at 2.85 eV. That puts (+2/+1) 4.32 eV, (+1/0) 3.09 eV, (0/−1) 2.31 eV and (−1/−2) 1.68 eV below HSE06's conduction-band bottom.", "At a charge of 0, with two unpaired electrons and 80% of the atoms' spin on one Au and three N, it has 4 N at 2.11 to 2.17 Å, where In had 4 N at 2.07 to 2.11 Å. At a charge of +1, with three unpaired electrons and 82% of the atoms' spin on one Au and four N, it has 4 N at 2.12 Å, where In had 4 N at 2.07 to 2.11 Å. At a charge of −1, with one unpaired electron and 80% of the atoms' spin on one Au and two N, it has 4 N at 2.15 to 2.24 Å, where In had 4 N at 2.07 to 2.11 Å. At a charge of +2, with two unpaired electrons and 80% of the atoms' spin on three N and one Au, it has 4 N at 2.02 to 2.14 Å, where In had 4 N at 2.07 to 2.11 Å. At a charge of −2, it has 4 N at 2.15 to 2.33 Å, where In had 4 N at 2.07 to 2.11 Å, and lies 0.3 Å off the site.", "At a charge of +4 it can rearrange, but the best such structure that was found misses being stable by 0.35 eV where it comes nearest: it has 3 N at 1.85 to 2.05 Å, where In had 4 N at 2.07 to 2.11 Å (of which 1 N is now 2.80 Å away), and lies 0.7 Å off the site, and one N atom has moved 2.2 Å off its site, and two N have formed a bond of 1.21 Å.", "The defect's own relaxation in DD-RSH-CAM gained 0.15 eV at +4, 0.08 eV at +3, 0.06 eV at +2, 0.01 eV at +1, 0.01 eV at 0, 0.02 eV at −1 and 0.02 eV at −2.", "At a charge of 0 the defect can capture an electron from the conduction-band bottom, which frees 2.69 eV. The atoms then move, by 2.9 amu^½ Å in mass-weighted distance, and give 0.57 eV to phonons, so the emission peaks at 2.12 eV. Of that relaxation, 0.23 eV is the correction for the cell's size, mostly for the ions' polarisation beyond it. The motion and its forces are only those within the cell. By the forces that set off that motion, the phonons' mean energy is 74 meV. That makes the band 0.48 eV wide at half its height in the cold, and 0.51 eV at 300 K. The two states' parabolas cross 2.0 eV up, which is the classical barrier to capture without light. Any error in DD-RSH-CAM's gap passes into these energies. Stiff modes rule the phonons' mean energy, and far softer ones the atoms' motion, so that Huang–Rhys factor can't be trusted. This isn't the light of a transition within Au's own d or f shells, which wasn't calculated. This hybrid's light, as it's calculated here, wasn't checked against measurement.", "Where Au has a partly filled d or f shell, its levels are less sure, since its starting structures and spins come from semilocal functionals, and a hybrid too can misplace such a shell. That near the valence-band top, and at so high a charge, (+2/+1) may not lie in the gap at all, given the error of the correction for the cell's size.", "The search can miss holes that are trapped on separate anions, and the hybrid was given a further start for them only where its notes say so, on one choice of atoms. So a state with several holes may lie lower than any here, by some tenths of an eV or more, which would move or add levels on the valence band's side."]}, "run_times": ["HSE06 single point, with a search for lower states, in our DFT code, 2 runs (64 atoms): 89 to 743 s each on 8 vCPUs (AMD EPYC).", "HSE06 relaxation, with a search for lower states, in our DFT code, 8 runs (64 atoms): 68 to 1,081 s each on 8 vCPUs (AMD EPYC, Intel Xeon).", "HSE06 band edges of the host in our DFT code (16 atoms): 20 s on 16 vCPUs (AMD EPYC).", "HSE06 relaxation of the host's own cell in our DFT code (16 atoms): 82 s on 8 vCPUs (Intel Xeon).", "HSE06 band edges of the host in our DFT code (16 atoms): 69 s on 8 vCPUs (Intel Xeon).", "DD-RSH-CAM single point, with a search for lower states, in our DFT code, 2 runs (64 atoms): 201 to 2,787 s each on 8 vCPUs (AMD EPYC, Intel Xeon).", "DD-RSH-CAM relaxation, with a search for lower states, in our DFT code, 8 runs (64 atoms): 85 to 2,108 s each on 8 vCPUs (AMD EPYC, Intel Xeon).", "DD-RSH-CAM band edges of the host in our DFT code (16 atoms): 29 s on 16 vCPUs (AMD EPYC).", "DD-RSH-CAM relaxation of the host's own cell in our DFT code (16 atoms): 123 s on 8 vCPUs (Intel Xeon).", "DD-RSH-CAM band edges of the host in our DFT code (16 atoms): 55 s on 8 vCPUs (Intel Xeon).", "HSE06 single point of a reference in our DFT code, 2 runs (1 atoms): 24 to 36 s each on 8 vCPUs (AMD EPYC).", "r²SCAN single point, with a search for lower states, in our DFT code, 6 runs (64 atoms): 17 to 430 s each on 8 vCPUs (AMD EPYC, Intel Xeon).", "r²SCAN single point of a reference in our DFT code, 2 runs (1 atoms): 5 to 6 s each on 8 vCPUs (AMD EPYC, Intel Xeon).", "G₀W₀ of the host in our DFT code (16 atoms): 14 s on 16 vCPUs (AMD EPYC).", "G₀W₀ of a doped supercell in our DFT code (64 atoms): 70 s on 16 vCPUs (AMD EPYC)."]}